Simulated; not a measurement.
{"formula": "Ta4Rh5Ir4", "space_group": "I4/m", "property": "plasma frequency and Fermi velocity", "method": {"name": "r²SCAN", "program": "The DFT code and BoltzTraP2 26.3.1", "known_error": "In our tests on 28 metals, its plasma frequencies missed the measured ones by 13% in the median and were mostly too high, most of all in the magnets Fe and FeSn, at 1.7 and 2.6 times the measured."}, "notes": ["BoltzTraP2 interpolated the bands from 3082 irreducible k-points. The sums over the Fermi surface are at 300 K, without spin–orbit coupling. The plasma frequency is Drude's, unscreened. All electrons are taken to have one mean free path λ, which isn't calculated. Correlations that make electrons heavier are left out."], "values": {"plasma_frequency_eV": 2.85, "rms_fermi_velocity_1e5_m_per_s": 2.66, "resistivity_times_mean_free_path_1e-16_ohm_m2": 18.0, "lowest_plasma_frequency_eV": 2.7, "highest_plasma_frequency_eV": 3.12, "resistivity_times_mean_free_path_along_best_axis_1e-16_ohm_m2": 15.0, "resistivity_times_mean_free_path_along_worst_axis_1e-16_ohm_m2": 20.0}, "structure": {"cell": {"a": 9.973, "c": 3.932}, "sites": [["Ta", "8h", 0.1348, 0.2295, 0], ["Rh", "2a", 0, 0, 0], ["Rh", "8h", 0.3101, 0.4555, 0], ["Ir", "8h", 0.0898, 0.6181, 0]], "relaxed_in": "r²SCAN", "starting_structure": "a calculated one from the Alexandria database"}, "ground_state": {"method": "r²SCAN", "program": "dft", "energy_above_hull_meV_per_atom": 93, "magnetic_order": "none"}, "notes_on_the_results": {"notes": ["The plasma frequency is 2.70 eV in the ab plane and 3.12 along c, with a root mean square of 2.85. On their own k-mesh, these sums have 0.66 states per eV and atom at the Fermi level.", "The resistivity times λ is 20.0 × 10⁻¹⁶ Ω m² in the ab plane and 15.0 along c, with a harmonic mean of 18.0."]}, "run_times": {"this_property": ["r²SCAN single point with band energies, 13 runs (13 atoms, 320 k-points): from 11 s (bands at 56 k-points) to 75 s (bands at 320 k-points) on 16 vCPUs, summing to 8.7 min.", "BoltzTraP2, band interpolation and Boltzmann transport, 5 runs (13 atoms): from 3 s (6 bands, 56 irreducible k-points) to 56 s (7 bands, 3,082 irreducible k-points) on 4 vCPUs (AMD EPYC), summing to 72 s.", "Together these used 2.4 vCPU-hours."]}}